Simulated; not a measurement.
{"material": "amorphous SiO₂/largely crystalline HfO₂ with an oxide layer of 50% Na and 50% Nb", "family": "dipole layers between amorphous silica and largely crystalline hafnia", "design": {"dopant": "Na", "codopant": "Nb", "share": 50}, "added_cations_1e14_per_cm2": {"Na": 3.63, "Nb": 3.63}, "method": "Learned potentials made this structure. NEP89 quenched the two films, and PET-MAD relaxed them, and then, with every mass set to 25 u, melted the middle of the stack at 5000 K, held it at 3200 K for 4.5 ps, cooled it to 1400 K in 9 ps and then to 100 K, and relaxed it. r²SCAN at 500 eV (PAW, Γ point, dipole correction) then relaxed it for up to 12 steps, towards 0.12 eV/Å. Atoms tagged 0 stayed where the potentials put them, and those tagged 2 moved as one body. The undoped stacks' and crystalline oxides' values were calculated beforehand in the DFT code, with the same PAW files. A threshold shift is the vacuum step of a blank, which is the same stack with a layer of HfO₂, less this stack's.", "check_against_measurements": "This method missed its check: for six elements, differences between mean shifts were 0.32 V off, where 0.25 was allowed and predicting no change gives 0.44. That supports a large change's direction, and not its size. The other quantities are unchecked. No measured shift was compared for Na. No measured shift was compared for Nb.", "limits": "There is no silicon channel, gate metal or fixed charge, and the layer was put at the interface by hand. The potentials have no explicit long-range electrostatics. PET-MAD's energies favour large dipoles more than r²SCAN's do, so it probably exaggerates differences between layers. The slab's free faces can set its gap. The melt's height is fixed by an assumed volume for each oxide, which the added thickness mostly repeats.", "note": "This is one small glass. Its step scatters from glass to glass by 0.6 to 1.2 V, depending on the layer, so only the mean of many is a prediction. A state's shares are as the DFT code divides it among the atoms, and another division would give other shares.", "zero_of_the_shifts": "The blank only adds HfO₂ to HfO₂, which should shift nothing, yet its vacuum step lies 0.26 ± 0.05 V from that of the stack with no layer, for an unknown cause. So the zero of these shifts is unsure by about that much, and those from the blank were mostly more negative than the measured ones.", "threshold_shift_of_all_cells_V": {"mean": -1.181, "standard_error": 0.086, "cells": 126, "mean_from_the_stack_with_no_layer": -0.92}, "r2SCAN": {"vacuum_step_hafnia_less_silica_eV": -1.14, "slab_gap_eV": 4.022, "highest_filled_state_shares": {"Si": 0.0, "O": 0.96, "Hf": 0.02, "Nb": 0.01, "Na": 0.01}, "lowest_empty_state_shares": {"Si": 0.01, "O": 0.34, "Hf": 0.03, "Nb": 0.61, "Na": 0.01}, "threshold_shift_V": -0.34, "largest_force_left_eV_per_angstrom": 0.105, "dopants": {"Na": {"effective_coordination_number": 3.08, "oxygen_bond_angstrom": 2.322, "share_of_its_oxygens_on_Si": 0.17, "share_of_its_oxygens_on_Hf": 0.33}, "Nb": {"effective_coordination_number": 4.19, "oxygen_bond_angstrom": 1.91, "share_of_its_oxygens_on_Si": 0.06, "share_of_its_oxygens_on_Hf": 0.5}}, "Si_O_Si_bridges": 47, "oxygens_on_one_Si": 2, "O_O_bonds": 0}, "structure_from_the_learned_potentials": {"cell_angstrom": [10.5, 10.5, 29.0], "elements": "Si O Si O O O O O O Si O O Si O O O Si O O O Si O O O Si O O O O O Si O Si Si Si Si Si Si O O O O O Si Si O O O Si O O Si O Si Si O O Si O Si O O O O Si O O O O O Si O O Hf O O O O O O O O Hf Hf O Hf O O Hf O O O O O O O O O Hf Hf Hf Hf Hf Hf Hf O Hf O O O O O Hf Hf Hf Hf O O O Hf O O O Hf O O O Hf O O O O O Hf Hf O O O O Hf O Hf O O Nb Na O O Nb Na O O O O Na O Nb O O Nb O Na O O", "tags": "00101001100001000111111100000101000011100011011011010110011001000110111021122122111211212121211222121211122111121121221122221122221212211212122111111111111111111111", "positions_angstrom": [[4.132, 8.754, 5.899], [2.688, 8.373, 5.197], [9.64, 9.555, 11.956], [7.721, 10.191, 6.26], [8.322, 8.523, 12.097], [3.812, 10.216, 6.507], [1.936, 1.716, 6.018], [3.768, 3.262, 9.958], [3.981, 9.206, 12.292], [5.612, 3.394, 6.611], [0.353, 2.418, 8.107], [10.269, 0.332, 6.614], [8.254, 7.881, 8.435], [9.222, 2.856, 10.298], [8.756, 3.938, 7.87], [3.432, 5.638, 8.318], [9.342, 2.672, 8.701], [1.652, 2.058, 10.64], [2.064, 7.284, 12.192], [6.17, 2.498, 10.59], [3.571, 7.712, 11.674], [5.648, 5.076, 10.293], [5.689, 5.162, 16.537], [1.258, 6.458, 9.858], [0.407, 1.832, 6.569], [3.043, 1.366, 8.287], [9.001, 9.326, 8.417], [4.945, 4.82, 6.188], [0.233, 7.231, 5.519], [0.236, 8.748, 11.019], [9.237, 6.753, 5.957], [3.478, 7.718, 10.023], [8.638, 3.799, 6.243], [2.546, 6.866, 8.942], [3.883, 5.871, 6.762], [1.753, 7.31, 6.045], [0.739, 7.204, 11.21], [6.206, 2.463, 12.216], [3.833, 0.642, 10.561], [9.83, 2.774, 5.742], [2.514, 5.866, 5.867], [5.71, 3.415, 8.215], [10.437, 2.156, 12.567], [1.544, 2.18, 12.269], [7.04, 8.724, 6.041], [5.716, 3.99, 12.668], [10.052, 9.919, 13.418], [8.46, 1.379, 8.223], [5.329, 3.592, 9.737], [9.123, 0.361, 11.114], [4.424, 7.41, 6.787], [8.362, 7.035, 11.447], [5.634, 8.903, 5.237], [5.779, 5.446, 11.869], [9.132, 1.896, 11.616], [9.16, 6.843, 7.58], [8.917, 5.226, 5.53], [3.03, 1.835, 9.809], [8.006, 7.233, 9.877], [3.354, 1.25, 6.719], [6.888, 8.104, 7.563], [9.873, 6.427, 11.673], [7.098, 3.296, 5.946], [4.581, 2.198, 6.207], [8.854, 0.055, 7.373], [2.085, 3.549, 12.937], [7.801, 2.218, 12.538], [1.863, 7.658, 7.664], [7.25, 6.088, 12.141], [4.647, 6.584, 12.192], [3.905, 0.348, 12.141], [8.114, 7.74, 5.294], [9.212, 1.511, 23.748], [6.837, 1.41, 18.579], [8.089, 3.057, 18.164], [6.403, 1.509, 23.799], [9.213, 5.013, 23.746], [5.578, 2.913, 17.839], [1.473, 3.26, 21.987], [3.968, 8.51, 23.749], [5.568, 10.268, 18.09], [0.134, 4.998, 20.004], [1.448, 8.572, 18.2], [0.007, 10.258, 23.375], [8.111, 1.464, 20.162], [4.333, 3.339, 19.631], [3.963, 1.516, 23.744], [8.11, 4.947, 20.009], [7.841, 1.511, 22.276], [2.83, 1.432, 20.108], [4.004, 6.759, 21.79], [5.213, 1.219, 12.706], [9.219, 8.512, 23.749], [8.115, 8.544, 20.168], [0.284, 5.451, 14.59], [3.96, 5.014, 23.75], [6.402, 5.009, 23.8], [3.998, 3.267, 21.79], [7.175, 4.93, 17.94], [5.257, 6.76, 23.375], [6.757, 8.579, 18.576], [2.592, 5.011, 22.274], [9.491, 3.261, 19.681], [9.385, 6.703, 19.691], [4.256, 6.843, 19.671], [6.723, 3.26, 21.986], [0.01, 6.76, 23.371], [2.916, 5.034, 20.127], [0.084, 8.471, 19.717], [4.077, 1.55, 15.751], [0.182, 6.548, 18.071], [9.249, 3.259, 21.792], [1.574, 4.928, 18.524], [1.559, 1.524, 18.521], [7.84, 5.011, 22.275], [4.154, 10.242, 19.66], [9.252, 10.259, 21.791], [1.154, 5.011, 23.797], [2.052, 5.322, 16.485], [9.506, 10.245, 19.649], [1.153, 1.509, 23.803], [6.41, 8.512, 23.801], [6.727, 10.259, 21.983], [5.253, 3.261, 23.373], [8.848, 7.641, 15.486], [8.059, 10.23, 18.184], [6.728, 6.762, 21.989], [5.26, 10.259, 23.374], [1.476, 10.261, 21.987], [4.003, 10.257, 21.792], [0.135, 1.497, 19.97], [9.253, 6.762, 21.789], [0.958, 8.121, 16.32], [2.596, 8.512, 22.275], [2.589, 1.511, 22.276], [1.081, 2.783, 15.469], [5.373, 1.537, 19.962], [1.479, 6.762, 21.981], [5.204, 7.365, 17.816], [0.003, 3.259, 23.375], [7.839, 6.859, 18.311], [7.845, 8.511, 22.276], [1.16, 8.509, 23.798], [0.358, 10.391, 18.047], [5.046, 3.034, 15.908], [8.105, 9.308, 14.328], [0.421, 3.237, 18.175], [8.832, 5.165, 16.674], [10.094, 6.557, 16.057], [4.24, 9.846, 16.25], [6.628, 2.644, 15.183], [2.828, 10.22, 18.072], [3.792, 4.429, 15.104], [2.504, 0.918, 12.825], [1.131, 9.85, 14.81], [2.86, 6.764, 18.165], [3.992, 6.182, 16.475], [2.92, 3.256, 18.225], [5.426, 8.544, 20.068], [1.78, 4.217, 14.771], [5.4, 5.08, 19.378], [8.852, 3.36, 15.153], [3.978, 7.49, 15.344], [2.859, 8.521, 20.07]]}, "structure_after_r2SCAN": {"cell_angstrom": [10.5, 10.5, 29.0], "elements": "Si O Si O O O O O O Si O O Si O O O Si O O O Si O O O Si O O O O O Si O Si Si Si Si Si Si O O O O O Si Si O O O Si O O Si O Si Si O O Si O Si O O O O Si O O O O O Si O O Hf O O O O O O O O Hf Hf O Hf O O Hf O O O O O O O O O Hf Hf Hf Hf Hf Hf Hf O Hf O O O O O Hf Hf Hf Hf O O O Hf O O O Hf O O O Hf O O O O O Hf Hf O O O O Hf O Hf O O Nb Na O O Nb Na O O O O Na O Nb O O Nb O Na O O", "tags": "00101001100001000111111100000101000011100011011011010110011001000110111021122122111211212121211222121211122111121121221122221122221212211212122111111111111111111111", "positions_angstrom": [[4.132, 8.754, 5.899], [2.688, 8.373, 5.197], [9.674, 9.516, 12.012], [7.721, 10.191, 6.26], [8.36, 8.482, 12.138], [3.812, 10.216, 6.507], [1.936, 1.716, 6.018], [3.802, 3.209, 10.001], [4.081, 9.134, 12.27], [5.612, 3.394, 6.611], [0.353, 2.418, 8.107], [10.269, 0.332, 6.614], [8.254, 7.881, 8.435], [9.257, 2.822, 10.303], [8.756, 3.938, 7.87], [3.432, 5.638, 8.318], [9.342, 2.672, 8.701], [1.684, 1.941, 10.627], [2.104, 7.262, 12.192], [6.224, 2.462, 10.568], [3.615, 7.661, 11.661], [5.69, 5.037, 10.288], [5.829, 4.711, 16.61], [1.266, 6.452, 9.859], [0.407, 1.832, 6.569], [3.043, 1.366, 8.287], [9.001, 9.326, 8.417], [4.945, 4.82, 6.188], [0.233, 7.231, 5.519], [0.266, 8.728, 11.058], [9.237, 6.753, 5.957], [3.498, 7.697, 10.015], [8.638, 3.799, 6.243], [2.546, 6.866, 8.942], [3.883, 5.871, 6.762], [1.753, 7.31, 6.045], [0.768, 7.184, 11.223], [6.257, 2.418, 12.194], [3.905, 0.577, 10.533], [9.83, 2.774, 5.742], [2.514, 5.866, 5.867], [5.71, 3.415, 8.215], [10.491, 2.087, 12.56], [1.597, 2.037, 12.255], [7.04, 8.724, 6.041], [5.773, 3.942, 12.655], [10.099, 9.837, 13.486], [8.46, 1.379, 8.223], [5.355, 3.556, 9.745], [9.167, 0.31, 11.152], [4.424, 7.41, 6.787], [8.396, 7.01, 11.452], [5.634, 8.903, 5.237], [5.822, 5.399, 11.862], [9.177, 1.854, 11.617], [9.16, 6.843, 7.58], [8.917, 5.226, 5.53], [3.077, 1.776, 9.82], [8.036, 7.243, 9.886], [3.354, 1.25, 6.719], [6.888, 8.104, 7.563], [9.905, 6.399, 11.684], [7.098, 3.296, 5.946], [4.581, 2.198, 6.207], [8.854, 0.055, 7.373], [2.223, 3.362, 12.931], [7.846, 2.179, 12.521], [1.863, 7.658, 7.664], [7.282, 6.062, 12.132], [4.67, 6.517, 12.178], [3.976, 0.274, 12.115], [8.114, 7.74, 5.294], [9.368, 1.03, 23.79], [6.972, 0.941, 18.626], [8.228, 2.583, 18.203], [6.559, 1.028, 23.84], [9.369, 4.532, 23.787], [5.707, 2.436, 17.884], [1.629, 2.779, 22.028], [4.124, 8.029, 23.791], [5.7, 9.795, 18.138], [0.273, 4.526, 20.039], [1.597, 8.104, 18.276], [0.163, 9.777, 23.416], [8.26, 0.99, 20.197], [4.467, 2.86, 19.666], [4.119, 1.035, 23.786], [8.257, 4.475, 20.042], [7.997, 1.03, 22.317], [2.988, 0.968, 20.147], [4.16, 6.278, 21.831], [5.254, 1.185, 12.677], [9.375, 8.031, 23.79], [8.259, 8.078, 20.211], [0.434, 5.064, 14.631], [4.116, 4.532, 23.791], [6.558, 4.528, 23.841], [4.154, 2.786, 21.831], [7.343, 4.467, 17.97], [5.413, 6.279, 23.417], [6.896, 8.111, 18.637], [2.748, 4.53, 22.315], [9.63, 2.785, 19.718], [9.527, 6.238, 19.732], [4.412, 6.358, 19.72], [6.879, 2.78, 22.027], [0.166, 6.279, 23.412], [3.059, 4.552, 20.167], [0.224, 8.005, 19.774], [4.261, 1.103, 15.737], [0.336, 6.106, 18.131], [9.405, 2.778, 21.833], [1.705, 4.455, 18.567], [1.694, 1.049, 18.579], [7.996, 4.53, 22.316], [4.3, 9.771, 19.703], [9.408, 9.778, 21.833], [1.31, 4.53, 23.838], [2.16, 4.885, 16.54], [9.645, 9.776, 19.689], [1.309, 1.028, 23.844], [6.566, 8.031, 23.842], [6.883, 9.778, 22.025], [5.409, 2.78, 23.414], [9.036, 7.224, 15.505], [8.197, 9.756, 18.222], [6.884, 6.281, 22.03], [5.416, 9.778, 23.415], [1.632, 9.78, 22.028], [4.159, 9.776, 21.834], [0.284, 1.025, 20.024], [9.409, 6.281, 21.83], [1.122, 7.67, 16.377], [2.752, 8.03, 22.317], [2.745, 1.03, 22.317], [1.174, 2.369, 15.407], [5.526, 1.063, 20.013], [1.635, 6.281, 22.023], [5.335, 6.909, 17.865], [0.159, 2.778, 23.417], [7.977, 6.4, 18.36], [8.001, 8.03, 22.318], [1.316, 8.028, 23.84], [0.493, 9.918, 18.099], [5.191, 2.609, 15.955], [8.288, 8.955, 14.453], [0.554, 2.758, 18.216], [8.998, 4.733, 16.736], [10.265, 6.137, 16.11], [4.373, 9.406, 16.282], [6.778, 2.308, 15.212], [2.97, 9.756, 18.117], [3.923, 4.009, 15.179], [2.547, 0.766, 12.782], [1.192, 9.426, 14.861], [3.004, 6.282, 18.225], [4.131, 5.744, 16.531], [3.06, 2.781, 18.254], [5.572, 8.065, 20.126], [1.917, 3.827, 14.808], [5.54, 4.605, 19.425], [9.086, 2.922, 15.216], [4.098, 7.05, 15.397], [3.002, 8.048, 20.104]]}, "run_times": ["melt and quench of 2 cells with the learned potential PET-MAD, 64 runs (164 atoms): 2,143 to 8,063 s each on 4 vCPUs (AMD EPYC, Intel Xeon).", "r²SCAN relaxation, 127 runs (164 atoms): 98 to 1,112 s each on 16 vCPUs (AMD EPYC, Intel Xeon).", "HSE06 single point, 3 runs (164 atoms): 463 to 929 s each on 16 vCPUs (AMD EPYC, Intel Xeon)."]}